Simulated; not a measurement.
{"series": "The ions of OsOₙF2, in the gas", "what_changes": "the number of O ligands, n", "about": "These values are gathered from the members' own records, and the series may have further members that aren't given here. A pair of members is compared in the methods that have both. The methods disagree on it if two put it in opposite orders, each by more than any stated margin, and it's otherwise too close to tell if one is within that margin. Signs are counted likewise. A percentage is null where the mean size is within the margin. Agreement between methods doesn't show that they're right.", "quantities": [{"quantity": "the vertical ionisation energy, in eV", "methods_and_checks": ["Single points in PySCF, in a triple-zeta basis with diffuse functions (quadruple zeta for CCSD(T)), on ωB97X-D3(BJ) structures, with a shared spin–orbit shift and, unless the value is vertical, zero-point energy. A member may never have been made. The check that follows covers only the members that are marked as within it. On 24 measured vertical ionisation energies of transition metals' compounds (d⁰ and d¹⁰ halides and oxides, metallocenes and two carbonyls), ωB97M-V is off by a mean of 0.22 eV (2.3%), which passes the limit of 5% that was set beforehand, as do its trends."], "members": [{"member": "OsF2", "ωB97M-V": 10.17, "PBE0-D3(BJ)": 10.0, "r²SCAN-D4": 9.9, "B2GP-PLYP-D3(BJ)": 10.08, "CCSD(T)": 9.93}, {"member": "OsOF2", "ωB97M-V": 10.13, "PBE0-D3(BJ)": 10.01, "r²SCAN-D4": 9.71, "B2GP-PLYP-D3(BJ)": 10.09, "CCSD(T)": 10.04}, {"member": "OsO2F2", "ωB97M-V": 11.06, "PBE0-D3(BJ)": 10.82, "r²SCAN-D4": 10.43, "B2GP-PLYP-D3(BJ)": 10.66, "CCSD(T)": 10.76}, {"member": "OsO3F2", "note": "ωB97M-V is 0.53 eV from CCSD(T) for this value, so the main value is unsure. The double hybrid lies 1.82 eV outside the other functionals' range for this value. Either side may be wrong, as where one determinant describes a species badly. Its own record has more doubts.", "ωB97M-V": 13.27, "PBE0-D3(BJ)": 13.2, "r²SCAN-D4": 13.2, "B2GP-PLYP-D3(BJ)": 15.09, "CCSD(T)": 13.8}], "agreement": {"margin": 0.05, "all methods": {"on_each_member's_sign": {"agree": 4, "disagree": 0}, "on_each_pair's_order": {"agree": 5, "disagree": 1}}, "PBE0-D3(BJ) against ωB97M-V": {"on_each_member's_sign": {"agree": 4, "disagree": 0}, "on_each_pair's_order": {"agree": 5, "disagree": 0, "too_close_to_tell": 1}, "mean_difference": -0.15, "mean_absolute_difference_as_percent_of_the_mean_size": 1.3, "mean_absolute_difference_in_changes_between_members_as_percent_of_their_mean_size": 5.4}, "r²SCAN-D4 against ωB97M-V": {"on_each_member's_sign": {"agree": 4, "disagree": 0}, "on_each_pair's_order": {"agree": 5, "disagree": 0, "too_close_to_tell": 1}, "mean_difference": -0.348, "mean_absolute_difference_as_percent_of_the_mean_size": 3.1, "mean_absolute_difference_in_changes_between_members_as_percent_of_their_mean_size": 17.7}, "B2GP-PLYP-D3(BJ) against ωB97M-V": {"on_each_member's_sign": {"agree": 4, "disagree": 0}, "on_each_pair's_order": {"agree": 5, "disagree": 0, "too_close_to_tell": 1}, "mean_difference": 0.322, "mean_absolute_difference_as_percent_of_the_mean_size": 5.3, "mean_absolute_difference_in_changes_between_members_as_percent_of_their_mean_size": 65.1}, "CCSD(T) against ωB97M-V": {"on_each_member's_sign": {"agree": 4, "disagree": 0}, "on_each_pair's_order": {"agree": 5, "disagree": 0, "too_close_to_tell": 1}, "mean_difference": -0.025, "mean_absolute_difference_as_percent_of_the_mean_size": 2.6, "mean_absolute_difference_in_changes_between_members_as_percent_of_their_mean_size": 25.6}}}, {"quantity": "the adiabatic ionisation energy, in eV", "methods_and_checks": ["Single points in PySCF, in a triple-zeta basis with diffuse functions (quadruple zeta for CCSD(T)), on ωB97X-D3(BJ) structures, with a shared spin–orbit shift and, unless the value is vertical, zero-point energy. A member may never have been made. Each ion has the lowest form that any start reached. Other isomers weren't searched for, and may lie lower. The check that follows covers only the members that are marked as within it. On 23 measured adiabatic ionisation energies of transition metals' compounds (small oxides, carbonyls, Cp compounds and three monofluorides), ωB97M-V is off by a mean of 0.22 eV (2.9%), which passes the limit of 5% that was set beforehand, as do its trends."], "members": [{"member": "OsF2", "ωB97M-V": 10.03, "PBE0-D3(BJ)": 9.84, "r²SCAN-D4": 9.76, "B2GP-PLYP-D3(BJ)": 9.94, "CCSD(T)": 9.8}, {"member": "OsOF2", "ωB97M-V": 9.94, "PBE0-D3(BJ)": 9.8, "r²SCAN-D4": 9.54, "B2GP-PLYP-D3(BJ)": 9.91, "CCSD(T)": 9.9}, {"member": "OsO2F2", "ωB97M-V": 10.61, "PBE0-D3(BJ)": 10.38, "r²SCAN-D4": 10.1, "B2GP-PLYP-D3(BJ)": 10.29, "CCSD(T)": 10.46}, {"member": "OsO3F2", "note": "The double hybrid lies 0.98 eV outside the other functionals' range for this value. Either side may be wrong, as where one determinant describes a species badly. In the reference determinant of CCSD(T), OsO3F2⁺ is a mixture of spins (⟨S²⟩ is 1.10, against 0.75 for a pure doublet), which makes CCSD(T) and B2GP-PLYP-D3(BJ) less sure.", "ωB97M-V": 12.21, "PBE0-D3(BJ)": 12.08, "r²SCAN-D4": 11.95, "B2GP-PLYP-D3(BJ)": 13.18, "CCSD(T)": 12.47}], "agreement": {"margin": 0.05, "all methods": {"on_each_member's_sign": {"agree": 4, "disagree": 0}, "on_each_pair's_order": {"agree": 5, "disagree": 1}}, "PBE0-D3(BJ) against ωB97M-V": {"on_each_member's_sign": {"agree": 4, "disagree": 0}, "on_each_pair's_order": {"agree": 5, "disagree": 0, "too_close_to_tell": 1}, "mean_difference": -0.172, "mean_absolute_difference_as_percent_of_the_mean_size": 1.6, "mean_absolute_difference_in_changes_between_members_as_percent_of_their_mean_size": 4.7}, "r²SCAN-D4 against ωB97M-V": {"on_each_member's_sign": {"agree": 4, "disagree": 0}, "on_each_pair's_order": {"agree": 6, "disagree": 0}, "mean_difference": -0.36, "mean_absolute_difference_as_percent_of_the_mean_size": 3.4, "mean_absolute_difference_in_changes_between_members_as_percent_of_their_mean_size": 11.9}, "B2GP-PLYP-D3(BJ) against ωB97M-V": {"on_each_member's_sign": {"agree": 4, "disagree": 0}, "on_each_pair's_order": {"agree": 5, "disagree": 0, "too_close_to_tell": 1}, "mean_difference": 0.132, "mean_absolute_difference_as_percent_of_the_mean_size": 3.3, "mean_absolute_difference_in_changes_between_members_as_percent_of_their_mean_size": 53.2}, "CCSD(T) against ωB97M-V": {"on_each_member's_sign": {"agree": 4, "disagree": 0}, "on_each_pair's_order": {"agree": 5, "disagree": 1}, "mean_difference": -0.04, "mean_absolute_difference_as_percent_of_the_mean_size": 1.6, "mean_absolute_difference_in_changes_between_members_as_percent_of_their_mean_size": 21.4}}}, {"quantity": "the adiabatic electron affinity, in eV", "methods_and_checks": ["Single points in PySCF, in a triple-zeta basis with diffuse functions (quadruple zeta for CCSD(T)), on ωB97X-D3(BJ) structures, with a shared spin–orbit shift and, unless the value is vertical, zero-point energy. A member may never have been made. Each ion has the lowest form that any start reached. Other isomers weren't searched for, and may lie lower. The check that follows covers only the members that are marked as within it. On 36 measured adiabatic electron affinities of transition metals' compounds (mostly oxides and carbonyls, with only two halides), ωB97M-V is off by a mean of 0.20 eV (9.8%), which passes the limit of 12% that was set beforehand, as do its trends."], "members": [{"member": "OsF2", "ωB97M-V": 2.41, "PBE0-D3(BJ)": 2.26, "r²SCAN-D4": 2.37, "B2GP-PLYP-D3(BJ)": 2.44, "CCSD(T)": 2.45}, {"member": "OsOF2", "ωB97M-V": 2.32, "PBE0-D3(BJ)": 2.27, "r²SCAN-D4": 2.26, "B2GP-PLYP-D3(BJ)": 2.21, "CCSD(T)": 2.32}, {"member": "OsO2F2", "ωB97M-V": 3.03, "PBE0-D3(BJ)": 2.95, "r²SCAN-D4": 2.95, "B2GP-PLYP-D3(BJ)": 2.9, "CCSD(T)": 3.07}, {"member": "OsO3F2", "note": "ωB97M-V is 0.42 eV from CCSD(T) for this value, so the main value is unsure. In the reference determinant of CCSD(T), OsO3F2⁻ is a mixture of spins (⟨S²⟩ is 0.92, against 0.75 for a pure doublet), which makes CCSD(T) and B2GP-PLYP-D3(BJ) less sure.", "ωB97M-V": 4.18, "PBE0-D3(BJ)": 4.0, "r²SCAN-D4": 3.71, "B2GP-PLYP-D3(BJ)": 3.13, "CCSD(T)": 3.76}], "agreement": {"margin": 0.05, "all methods": {"on_each_member's_sign": {"agree": 4, "disagree": 0}, "on_each_pair's_order": {"agree": 5, "disagree": 0, "too_close_to_tell": 1}}, "PBE0-D3(BJ) against ωB97M-V": {"on_each_member's_sign": {"agree": 4, "disagree": 0}, "on_each_pair's_order": {"agree": 5, "disagree": 0, "too_close_to_tell": 1}, "mean_difference": -0.115, "mean_absolute_difference_as_percent_of_the_mean_size": 3.9, "mean_absolute_difference_in_changes_between_members_as_percent_of_their_mean_size": 7.4}, "r²SCAN-D4 against ωB97M-V": {"on_each_member's_sign": {"agree": 4, "disagree": 0}, "on_each_pair's_order": {"agree": 6, "disagree": 0}, "mean_difference": -0.162, "mean_absolute_difference_as_percent_of_the_mean_size": 5.4, "mean_absolute_difference_in_changes_between_members_as_percent_of_their_mean_size": 21.1}, "B2GP-PLYP-D3(BJ) against ωB97M-V": {"on_each_member's_sign": {"agree": 4, "disagree": 0}, "on_each_pair's_order": {"agree": 6, "disagree": 0}, "mean_difference": -0.315, "mean_absolute_difference_as_percent_of_the_mean_size": 11.1, "mean_absolute_difference_in_changes_between_members_as_percent_of_their_mean_size": 52.6}, "CCSD(T) against ωB97M-V": {"on_each_member's_sign": {"agree": 4, "disagree": 0}, "on_each_pair's_order": {"agree": 6, "disagree": 0}, "mean_difference": -0.085, "mean_absolute_difference_as_percent_of_the_mean_size": 4.2, "mean_absolute_difference_in_changes_between_members_as_percent_of_their_mean_size": 22.9}}}, {"quantity": "the peak of the total cross section for ionisation by electrons, in Å²", "methods_and_checks": ["The binary-encounter-Bethe (BEB) model, on PySCF's Hartree–Fock orbitals with its threshold moved to DFT's ionisation energy, or on G₀W₀'s levels from ωB97X-D3(BJ). Both have core potentials beyond Ne. On 1 measured peak cross section of a transition metal's compound, BEB on Hartree–Fock's levels is off by 0.30 Å² (2.0%), but that is too few to judge."], "members": [{"member": "OsF2", "BEB on Hartree–Fock's levels": 6.71, "BEB on G₀W₀'s levels": 8.24}, {"member": "OsOF2", "BEB on Hartree–Fock's levels": 7.5, "BEB on G₀W₀'s levels": 8.98}, {"member": "OsO2F2", "BEB on Hartree–Fock's levels": 7.99, "BEB on G₀W₀'s levels": 9.74}, {"member": "OsO3F2", "BEB on Hartree–Fock's levels": 8.66, "BEB on G₀W₀'s levels": 10.8}], "agreement": {"BEB on G₀W₀'s levels against BEB on Hartree–Fock's levels": {"on_each_member's_sign": {"agree": 4, "disagree": 0}, "on_each_pair's_order": {"agree": 6, "disagree": 0}, "mean_difference": 1.73, "mean_absolute_difference_as_percent_of_the_mean_size": 22.4, "mean_absolute_difference_in_changes_between_members_as_percent_of_their_mean_size": 34.7}}}, {"quantity": "the mean static electronic polarisability, in Å³", "methods_and_checks": ["ωB97M-V without its VV10 term, in PySCF, with all electrons in x2c-TZVPPall and diffuse functions. The polarisability is the electronic part alone, from the dipole in small static fields. The check that follows covers only the members that are marked as within it. On 16 measured polarisabilities (of hydrides, halides, three metallocenes and OsO4), ωB97M-V is off by a mean of 0.31 Å³ (3.6%), which passes the limit of 6% that was set beforehand, as do its trends."], "members": [{"member": "OsF2", "ωB97M-V": 5.32}, {"member": "OsOF2", "ωB97M-V": 5.9}, {"member": "OsO2F2", "ωB97M-V": 6.46}, {"member": "OsO3F2", "ωB97M-V": 7.61}]}]}